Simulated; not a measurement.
{"material": "amorphous Hf₀.₆Ta₀.₄O₁.₆N₀.₄ on 4H-SiC", "family": "amorphous insulators on GaN and silicon carbide", "design": {"channel": "4H-SiC", "host": "Hf", "guest": "Ta", "share": 0.4, "nitrogen": 0.2}, "what": "one cell of amorphous Hf₀.₆Ta₀.₄O₁.₆N₀.₄", "formula": "Hf21Ta14N14O56", "method": "Quenched from the melt with the learned potential PET-MAD, which also gave the vibrations, and relaxed with its cell in r²SCAN (our DFT code). The gap with vibrations is from one snapshot, so its difference from the gap at rest is noisy. A gap is at Γ. It passes over one filled level for every 20 anions, and up to as many empty ones that are spread over fewer than ten atoms. The optical permittivity is from r²SCAN in VASP.", "check_against_measurements": {"summary": "Barriers for holes were compared with 18 photoemission values from three groups, mostly of simple oxides on GaN. A change of insulator within one group's values was 0.63 eV off, against 1.03 eV for predicting no change, but among the metal oxides alone it was hardly better than predicting no change. Barriers for electrons failed the same check (1.6 eV off, no better than no change), and oxynitrides, the interface's own dipole and the other properties are unchecked.", "properties": {"barrier for holes": {"bar": "missed, with an error in a change of 0.63 eV, where 0.5 was allowed and predicting no change gives 1.03", "least_change_taken_as_resolved": "0.65 eV"}}, "failed": {"barrier for electrons": "an error in a change of 1.63 eV, against a bar of 0.50 and 1.60 for predicting no change"}}, "known_limit": "Against 12 measured cases on GaN and SiC, ten of this method's conduction edges were within about 0.8 eV, as often high as low. MgO's was about 3 eV too low, and that of an oxide of Al and Ti 1.5 eV too high. So a change in the barrier for electrons between insulators was no better than predicting none.", "caveats": ["By our own rule, a cell is partly crystallised if its cations' strongest Bragg peak is over half a perfect crystal's. Glassy ones have 0.15 to 0.4 of it, and some lie between.", "The hybrid's gaps of these glasses can miss those of real films by about 2 eV either way. Silica's is 9.9 eV against a measured 8.9 (Afanas'ev and Stesmans, 2000), and MgO's barriers on GaN are 2.3 eV for holes and 0.1 for electrons, against a measured 1.2 and 2.8 (Supardan and colleagues, 2019)."], "quench_ps": 13.8, "partly_crystallised": false, "density_g_cm3": 8.979, "optical_permittivity_zz": 5.1, "gap_ev": {"r2scan": 3.33, "hse06": 4.177, "dielectric_dependent_pbe0": 4.504, "dielectric_dependent_pbe0_with_vibrations": 4.054}, "cations": {"Hf": {"anions_around": 6.619, "median_bond_angstrom": 2.144}, "Ta": {"anions_around": 5.714, "median_bond_angstrom": 2.003}}, "largest_force_left_ev_angstrom": 0.055, "structure_from_learned_potential": {"lattice_angstrom": [[11.228, 0.0, 0.0], [0.0, 11.228, 0.0], [0.0, 0.0, 11.228]], "sites_fractional": [["O", 0.321, 0.8183, 0.2563], ["O", 0.6754, 0.6545, 0.8604], ["O", 0.5235, 0.7886, 0.981], ["O", 0.2443, 0.3023, 0.1389], ["O", 0.6399, 0.5221, 0.3813], ["O", 0.8923, 0.6809, 0.0242], ["Hf", 0.6055, 0.9588, 0.0556], ["Hf", 0.9067, 0.5269, 0.1661], ["Ta", 0.4565, 0.9105, 0.6099], ["Hf", 0.2125, 0.1741, 0.248], ["Hf", 0.6008, 0.1422, 0.4974], ["Hf", 0.0989, 0.6845, 0.7081], ["Hf", 0.6946, 0.9186, 0.3123], ["N", 0.1706, 0.3854, 0.4768], ["O", 0.2619, 0.8772, 0.0225], ["O", 0.885, 0.2584, 0.4584], ["Hf", 0.8605, 0.6232, 0.8636], ["N", 0.471, 0.0847, 0.6276], ["O", 0.7223, 0.5468, 0.1274], ["Ta", 0.5019, 0.4059, 0.37], ["O", 0.0085, 0.5442, 0.7765], ["O", 0.1034, 0.8693, 0.6479], ["Ta", 0.6619, 0.3815, 0.7929], ["Hf", 0.4115, 0.9784, 0.3494], ["O", 0.0635, 0.2117, 0.3376], ["O", 0.1853, 0.72, 0.8501], ["N", 0.502, 0.6349, 0.1812], ["O", 0.557, 0.7508, 0.6428], ["O", 0.9009, 0.67, 0.271], ["O", 0.89, 0.8004, 0.5148], ["Ta", 0.9231, 0.1217, 0.0391], ["Hf", 0.7764, 0.4356, 0.4926], ["O", 0.1059, 0.0612, 0.1556], ["Ta", 0.0095, 0.3774, 0.3724], ["O", 0.0006, 0.4771, 0.0127], ["O", 0.7349, 0.1143, 0.6271], ["N", 0.403, 0.5818, 0.9031], ["O", 0.0627, 0.8035, 0.1794], ["Hf", 0.7241, 0.0577, 0.8052], ["O", 0.0136, 0.2453, 0.9613], ["O", 0.7247, 0.8941, 0.9285], ["N", 0.615, 0.2226, 0.7989], ["O", 0.1793, 0.6514, 0.3394], ["Ta", 0.3469, 0.4694, 0.7811], ["O", 0.5518, 0.0084, 0.872], ["O", 0.8482, 0.4207, 0.3], ["O", 0.6366, 0.3143, 0.4519], ["Hf", 0.8831, 0.8372, 0.121], ["N", 0.2686, 0.5562, 0.6591], ["O", 0.772, 0.3464, 0.6546], ["Hf", 0.4508, 0.1566, 0.7971], ["O", 0.9498, 0.4804, 0.4922], ["O", 0.5372, 0.9226, 0.2245], ["Ta", 0.224, 0.5462, 0.4862], ["N", 0.602, 0.4111, 0.9663], ["O", 0.2649, 0.5888, 0.1164], ["O", 0.6792, 0.7508, 0.3881], ["N", 0.3234, 0.8998, 0.5101], ["N", 0.3778, 0.5441, 0.3917], ["O", 0.4149, 0.3099, 0.4771], ["Hf", 0.1689, 0.4454, 0.0806], ["N", 0.4851, 0.3547, 0.2138], ["O", 0.957, 0.9588, 0.0142], ["O", 0.5677, 0.9326, 0.4667], ["O", 0.3982, 0.2475, 0.9503], ["O", 0.52, 0.4507, 0.733], ["Hf", 0.9193, 0.0903, 0.357], ["Ta", 0.3349, 0.6479, 0.2546], ["Hf", 0.0183, 0.7618, 0.3762], ["Ta", 0.6015, 0.8173, 0.8138], ["N", 0.4195, 0.8559, 0.7737], ["O", 0.0166, 0.2954, 0.716], ["Hf", 0.5599, 0.5889, 0.9978], ["Ta", 0.0158, 0.3841, 0.8544], ["O", 0.8931, 0.1713, 0.1918], ["Hf", 0.9198, 0.9116, 0.6603], ["O", 0.1203, 0.9169, 0.3724], ["Hf", 0.3417, 0.7638, 0.9059], ["O", 0.9064, 0.0598, 0.7635], ["O", 0.3183, 0.0359, 0.2055], ["O", 0.7505, 0.5795, 0.6004], ["Hf", 0.2728, 0.25, 0.557], ["O", 0.7111, 0.7804, 0.1679], ["O", 0.2624, 0.1167, 0.4219], ["Hf", 0.8992, 0.1918, 0.6264], ["N", 0.9846, 0.047, 0.5325], ["O", 0.8916, 0.9081, 0.3019], ["O", 0.1883, 0.4203, 0.8831], ["O", 0.9346, 0.7547, 0.7631], ["O", 0.7442, 0.0728, 0.3922], ["O", 0.8302, 0.4385, 0.8601], ["Ta", 0.1921, 0.9108, 0.1649], ["O", 0.0953, 0.6652, 0.5272], ["O", 0.5781, 0.1363, 0.0793], ["O", 0.205, 0.1058, 0.6436], ["Ta", 0.6542, 0.6389, 0.2501], ["Ta", 0.1634, 0.986, 0.5349], ["Hf", 0.7173, 0.7425, 0.5629], ["N", 0.7289, 0.8819, 0.7025], ["N", 0.069, 0.4589, 0.235], ["O", 0.5002, 0.1247, 0.3549], ["O", 0.7868, 0.1437, 0.9509], ["O", 0.7571, 0.9861, 0.1441], ["O", 0.3408, 0.2979, 0.7221], ["Ta", 0.5192, 0.2884, 0.0578]]}, "structure_after_r2scan": {"lattice_angstrom": [[10.961, 0.46, -0.017], [0.46, 11.044, 0.698], [-0.017, 0.698, 11.329]], "sites_fractional": [["O", 0.294, 0.8433, 0.2371], ["O", 0.674, 0.6416, 0.8888], ["O", 0.4693, 0.7265, 0.9518], ["O", 0.2825, 0.3225, 0.1045], ["O", 0.6551, 0.5352, 0.3837], ["O", 0.8912, 0.6927, 0.0226], ["Hf", 0.6048, 0.9743, 0.0628], ["Hf", 0.9159, 0.5272, 0.1548], ["Ta", 0.4525, 0.924, 0.591], ["Hf", 0.1623, 0.2243, 0.2073], ["Hf", 0.6173, 0.1528, 0.4908], ["Hf", 0.1166, 0.6463, 0.718], ["Hf", 0.6809, 0.946, 0.3215], ["N", 0.189, 0.3922, 0.4801], ["O", 0.2219, 0.9121, 0.9887], ["O", 0.9361, 0.3112, 0.5122], ["Hf", 0.8667, 0.6103, 0.876], ["N", 0.4679, 0.0939, 0.6054], ["O", 0.7223, 0.5519, 0.1284], ["Ta", 0.5234, 0.4281, 0.3525], ["O", 0.9967, 0.5211, 0.7569], ["O", 0.1177, 0.8498, 0.6752], ["Ta", 0.6783, 0.3338, 0.8283], ["Hf", 0.3804, 0.0132, 0.3031], ["O", 0.0503, 0.2203, 0.3528], ["O", 0.1975, 0.6637, 0.8759], ["N", 0.5058, 0.6513, 0.1968], ["O", 0.5442, 0.7446, 0.6635], ["O", 0.8856, 0.6725, 0.2484], ["O", 0.882, 0.7968, 0.53], ["Ta", 0.8924, 0.1388, 0.0703], ["Hf", 0.7933, 0.4444, 0.5058], ["O", 0.0492, 0.0759, 0.1976], ["Ta", 0.0335, 0.3947, 0.3769], ["O", 0.0064, 0.5026, 0.9904], ["O", 0.7465, 0.0998, 0.6278], ["N", 0.3898, 0.4802, 0.9525], ["O", 0.0608, 0.8051, 0.193], ["Hf", 0.7333, 0.0352, 0.8164], ["O", 0.0222, 0.2492, 0.0173], ["O", 0.7624, 0.9205, 0.9673], ["N", 0.6042, 0.1849, 0.8017], ["O", 0.1744, 0.645, 0.3423], ["Ta", 0.3638, 0.4171, 0.7945], ["O", 0.5498, 0.9618, 0.8858], ["O", 0.8677, 0.4291, 0.3062], ["O", 0.6717, 0.3226, 0.4482], ["Hf", 0.8777, 0.8403, 0.1138], ["N", 0.2797, 0.5388, 0.6706], ["O", 0.7779, 0.3312, 0.6746], ["Hf", 0.4403, 0.1272, 0.7859], ["O", 0.9589, 0.5461, 0.4502], ["O", 0.5213, 0.9269, 0.2202], ["Ta", 0.2432, 0.5469, 0.4983], ["N", 0.6109, 0.3751, 0.9808], ["O", 0.2655, 0.6271, 0.1116], ["O", 0.6843, 0.7582, 0.3847], ["N", 0.3293, 0.9237, 0.4725], ["N", 0.391, 0.552, 0.3964], ["O", 0.4575, 0.2942, 0.4449], ["Hf", 0.2042, 0.4877, 0.0301], ["N", 0.5021, 0.3993, 0.1922], ["O", 0.9827, 0.9798, 0.0385], ["O", 0.6083, 0.918, 0.504], ["O", 0.3859, 0.2509, 0.9014], ["O", 0.5322, 0.427, 0.7537], ["Hf", 0.9401, 0.0659, 0.357], ["Ta", 0.3278, 0.6706, 0.25], ["Hf", 0.9979, 0.735, 0.3821], ["Ta", 0.5841, 0.7953, 0.8135], ["N", 0.3902, 0.8877, 0.7551], ["O", 0.0229, 0.2498, 0.7606], ["Hf", 0.5509, 0.5515, 0.0326], ["Ta", 0.0143, 0.3614, 0.8663], ["O", 0.8588, 0.2061, 0.205], ["Hf", 0.9154, 0.8948, 0.6699], ["O", 0.0876, 0.9134, 0.3931], ["Hf", 0.3043, 0.7944, 0.8933], ["O", 0.9142, 0.0268, 0.7775], ["O", 0.2661, 0.0659, 0.1581], ["O", 0.7466, 0.5757, 0.6063], ["Hf", 0.3048, 0.2318, 0.5227], ["O", 0.6976, 0.8133, 0.1575], ["O", 0.2843, 0.1729, 0.3448], ["Hf", 0.9097, 0.1843, 0.6465], ["N", 0.9817, 0.0409, 0.5425], ["O", 0.8755, 0.8978, 0.2999], ["O", 0.1825, 0.4023, 0.8747], ["O", 0.9533, 0.7383, 0.7796], ["O", 0.7626, 0.0764, 0.3982], ["O", 0.8354, 0.4206, 0.8773], ["Ta", 0.1488, 0.9389, 0.1337], ["O", 0.1163, 0.6785, 0.5381], ["O", 0.5172, 0.1368, 0.0779], ["O", 0.2043, 0.1001, 0.5941], ["Ta", 0.668, 0.659, 0.2479], ["Ta", 0.1529, 0.9582, 0.5403], ["Hf", 0.7098, 0.7483, 0.5652], ["N", 0.7267, 0.8591, 0.7328], ["N", 0.0923, 0.4301, 0.2113], ["O", 0.5344, 0.088, 0.3493], ["O", 0.7977, 0.1829, 0.9249], ["O", 0.7495, 0.0311, 0.1442], ["O", 0.3431, 0.2801, 0.6882], ["Ta", 0.4657, 0.3051, 0.0537]]}, "run_times": ["r²SCAN and HSE06 on the channel's crystal in our DFT code (8 atoms): 8 s on 16 vCPUs (Intel Xeon).", "melt, quench and vibrations of the glass with PET-MAD, 6 runs (105 atoms): 823 to 2,530 s each on 4 vCPUs (AMD EPYC, Intel Xeon).", "r²SCAN relaxation of the glass in our DFT code, 6 runs (105 atoms): 211 to 1,931 s each on 16 vCPUs (AMD EPYC, Intel Xeon).", "levels of the glass in our DFT code, once with HSE06 and twice with dielectric-dependent PBE0, 6 runs (105 atoms): 334 to 1,585 s each on 16 vCPUs (AMD EPYC, Intel Xeon).", "melt and quench of the insulator on the channel with PET-MAD, 10 runs (275 atoms): 634 to 3,030 s each on 16 vCPUs (AMD EPYC, Intel Xeon).", "r²SCAN relaxation of the stack in our DFT code, 10 runs (371 atoms): 247 to 901 s each on 16 vCPUs (AMD EPYC, Intel Xeon)."]}